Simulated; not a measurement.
{"formula": "BeP2", "space_group": "C2/c", "property": "core-level binding energy in X-ray photoemission", "of": {"line": "P 2p3/2"}, "method": {"name": "HSE06 without the valence electrons' spin–orbit coupling, with a core electron taken out of one atom in a supercell of 48 atoms, and the valence electrons relaxed (ΔSCF)", "program": "dft", "known_error": "In our tests without moments, this calculation in HSE06 missed 25 measured lines of B to Ti by 0.45 eV on average, mostly on the low side."}, "notes": ["The hole leaves the supercell charged. The DFT code adds 0.25 eV for its periodic images, with the electrons' permittivity of 8.9 to 9.1 that it gives in r²SCAN.", "Counted from the valence band's top, an energy tells as much of that top as of the atom's charge, and a spectrum that is counted from the Fermi level would lie higher.", "The sites of P are numbered as the structure lists them, and a value without a site is the mean over its atoms.", "The energies are the calculation's own, with no measured line to set their scale. In the supercell, the DFT code's search for a lower state of the electrons was off. Satellites, vibrations and surfaces are left out."], "values": {"binding_energy_from_the_valence_band_top_eV": 128.86, "binding_energy_from_the_valence_band_top_by_site_eV": {"P1": 128.87, "P2": 128.94, "P3": 128.84, "P4": 128.78, "P5": 128.91}, "counted_from": "the valence band's top"}, "structure": {"cell": {"a": 10.041, "b": 10.04, "c": 7.923, "beta": 108.42}, "sites": [["Be", "8f", 0.0835, 0.1864, 0.0765], ["Be", "8f", 0.1703, 0.4394, 0.4269], ["P", "4e", 0, 0.067, 0.25], ["P", "4e", 0, 0.5578, 0.25], ["P", "8f", 0.0807, 0.312, 0.5796], ["P", "8f", 0.1659, 0.064, 0.9158], ["P", "8f", 0.2462, 0.3122, 0.2531]], "relaxed_in": "r²SCAN", "starting_structure": "a calculated one from the Materials Project"}, "ground_state": {"method": "r²SCAN", "program": "dft", "energy_above_hull_meV_per_atom": 0, "magnetic_order": "none"}, "notes_on_the_results": {"notes": ["The same calculation in plain r²SCAN gives a mean of 130.96 eV. Part of that difference is the core's own, and alike in all of the element's crystals.", "The remaining notes are on the crystal's structure and ground state.", "At its size, the gap in r²SCAN is typically 20 to 40% too narrow, by our tests, and can be under half the real one."]}, "run_times": {"this_property": ["HSE06 single point (24 atoms, 24 k-points): 24 s on 16 vCPUs (AMD EPYC).", "r²SCAN DFPT permittivity and Born charges with their ground state (24 atoms, 100 k-points, 100-point k-mesh for the density and further k-points of its own for the field's response): 1.8 min on 16 vCPUs (AMD EPYC).", "pydefect, image-charge correction: 2 s on 4 vCPUs (AMD EPYC).", "HSE06 ΔSCF core-level binding energy from a ground state and a spin-polarised core-hole run, 5 runs (48 atoms, 12 k-points): 6.6 to 11 min each on 32 vCPUs (AMD EPYC), summing to 42 min.", "r²SCAN single point (24 atoms, 24 k-points): 9 s on 4 vCPUs (AMD EPYC).", "r²SCAN ΔSCF core-level binding energy from a ground state and a spin-polarised core-hole run, 5 runs (48 atoms, 12 k-points): 26 to 46 s each on 16 vCPUs (AMD EPYC), summing to 3.1 min.", "Together these used 24 vCPU-hours."]}}